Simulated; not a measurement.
{"series": "Single impacts of F on bare amorphous InGaZnO₄, along the normal, aimed at a point 0.1 Å from the highest In atom", "what_changes": "the impact's energy", "about": "These values are gathered from the members' own records, and the series may have further members that aren't given here. A pair of members is compared in the methods that have both. The methods disagree on it if two put it in opposite orders, each by more than any stated margin, and it's otherwise too close to tell if one is within that margin. Signs are counted likewise. A percentage is null where the mean size is within the margin. Agreement between methods doesn't show that they're right.", "quantities": [{"quantity": "the share of its energy that the projectile takes away, in %", "methods_and_checks": ["Each value is from one trajectory of a neutral atom into a slab at rest, by Born–Oppenheimer dynamics in VASP in the functional that is named. It hasn't been checked against measurements. The periodic cells are small, which can change what leaves and the damage. Such cells were tested against much larger ones with Ar, on a learned potential. Where either cell lost an atom off its top, both lost as many in about 70%. The counts of broken bonds differed by 28% of their mean. Bonds are judged by distance."], "members": [{"member": "5 eV", "note": "In r²SCAN: The F is reflected, and keeps 0.58 eV (11.5% of its energy). Nothing else leaves within 182 fs. No bond is left broken or new. Its own record lists a doubt.", "r²SCAN": 11.5}, {"member": "25 eV", "note": "In r²SCAN: The F is reflected, and keeps 11.67 eV (46.7% of its energy). Nothing else leaves within 207 fs. The computing time ran out before the impact was over, so the slab wasn't relaxed. The run in r²SCAN was stopped early, at 207 fs. Its own record lists a doubt.", "r²SCAN": 46.7}]}, {"quantity": "the projectile's greatest depth beneath the host's highest atom, in Å", "methods_and_checks": ["Each value is from one trajectory of a neutral atom into a slab at rest, by Born–Oppenheimer dynamics in VASP in the functional that is named. It hasn't been checked against measurements."], "members": [{"member": "5 eV", "note": "Its own record lists a doubt.", "r²SCAN": -0.35}, {"member": "25 eV", "note": "The run in r²SCAN was stopped early, at 207 fs. Its own record lists a doubt.", "r²SCAN": -0.05}]}, {"quantity": "the greatest kinetic energy of any of the slab's atoms, in eV", "methods_and_checks": ["Each value is from one trajectory of a neutral atom into a slab at rest, by Born–Oppenheimer dynamics in VASP in the functional that is named. It hasn't been checked against measurements."], "members": [{"member": "5 eV", "note": "Its own record lists a doubt.", "r²SCAN": 1.96}, {"member": "25 eV", "note": "The run in r²SCAN was stopped early, at 207 fs. Its own record lists a doubt.", "r²SCAN": 10.95}]}, {"quantity": "the potential energy at the step with the greatest force on the projectile, in eV", "methods_and_checks": ["Single points in VASP on structures from one r²SCAN trajectory for each member, counted from the slab at rest and the projectile far away. All the methods share those structures, and what an impact leaves is partly chance, so their agreement doesn't make a jump between members a trend. No such energy has been checked against a measurement."], "members": [{"member": "5 eV", "note": "Its own record lists a doubt.", "r²SCAN": 3.51, "r²SCAN+rVV10": 3.44, "PBEsol": 3.11, "RPBE": 4.05}, {"member": "25 eV", "note": "The run in r²SCAN was stopped early, at 207 fs. Its own record lists a doubt.", "r²SCAN": 20.7, "r²SCAN+rVV10": 20.62, "PBEsol": 19.85, "RPBE": 21.3}], "agreement": {"margin": 0.2, "all methods": {"on_each_member's_sign": {"agree": 2, "disagree": 0}, "on_each_pair's_order": {"agree": 1, "disagree": 0}}, "r²SCAN+rVV10 against r²SCAN": {"on_each_member's_sign": {"agree": 2, "disagree": 0}, "on_each_pair's_order": {"agree": 1, "disagree": 0}, "mean_difference": -0.075, "mean_absolute_difference_as_percent_of_the_mean_size": 0.6, "mean_absolute_difference_in_changes_between_members_as_percent_of_their_mean_size": 0.1}, "PBEsol against r²SCAN": {"on_each_member's_sign": {"agree": 2, "disagree": 0}, "on_each_pair's_order": {"agree": 1, "disagree": 0}, "mean_difference": -0.625, "mean_absolute_difference_as_percent_of_the_mean_size": 5.2, "mean_absolute_difference_in_changes_between_members_as_percent_of_their_mean_size": 2.6}, "RPBE against r²SCAN": {"on_each_member's_sign": {"agree": 2, "disagree": 0}, "on_each_pair's_order": {"agree": 1, "disagree": 0}, "mean_difference": 0.57, "mean_absolute_difference_as_percent_of_the_mean_size": 4.7, "mean_absolute_difference_in_changes_between_members_as_percent_of_their_mean_size": 0.3}}}]}